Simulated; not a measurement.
{"molecule": "Ru(C2H4)(CO)4", "what": "The cross section and rate for the ionisation of tetracarbonyl(ethylene)ruthenium by electrons, with its polarisability, in the gas", "formula": "C6H4O4Ru", "ligands": {"C2H4": "ethylene", "CO": "carbonyl"}, "about": "Each species is calculated as one molecule in vacuum, in its lowest form found. Molecules are chosen to fill series, and some have never been made.", "series": ["The ions of M(C2H4)(CO)4, in the gas", "The ions of Ru(CO)4L (L neutral), in the gas", "The ions of Ru(C2H4)(CO)ₙ, in the gas"], "method": {"structure": "The lowest form found of the neutral, a singlet, from starts that the learned potential OrbMol-v2 proposed. It was relaxed in ωB97X-D3(BJ), in PySCF.", "cross_section": "The binary-encounter-Bethe (BEB) model of Kim and Rudd (Phys. Rev. A 50, 3954), a formula with no fitted constant, on the binding and kinetic energies of Hartree–Fock orbitals from PySCF 2.15.1. Those are in def2-TZVP. The level with the largest share (100%) of the orbital that ωB97X-D3(BJ)'s ion lacks is moved to ωB97M-V's vertical ionisation energy, as is any that lies above that, and the others keep Hartree–Fock's energies, which are often too deep. The rates depend strongly on those levels, so they're rougher than the peak. It's the total over all the ions that a collision gives, but leaves out excitation followed by autoionisation. Orbitals of like energies are listed together. Atoms beyond Ne have that basis uncontracted, and SBKJC core potentials, after Huo and Kim (Chem. Phys. Lett. 319, 576). Ionisation from those cores is left out.", "on_G₀W₀'s_levels": "The same sum, on ωB97X-D3(BJ)'s orbitals in that basis, with their binding energies from PySCF's G₀W₀ (density-fitted, by analytic continuation), and with no level moved. Each estimates a band of the photoelectron spectrum, without spin–orbit coupling, though beyond about 20 eV a real band often breaks up into satellites. Levels that DFT puts deeper than 40 eV only keep DFT's energies, and are marked so. A level's make-up is Löwdin's, in the free atoms' orbitals.", "dipole_and_polarisability": "ωB97M-V without its VV10 term, in PySCF, with all electrons in x2c-TZVPPall and diffuse functions. The polarisability is the electronic part alone, from the dipole in small static fields."}, "checks_against_measurements": ["On 1 measured peak cross section of a transition metal's compound, BEB on Hartree–Fock's levels is off by 0.30 Å² (2.0%), but that is too few to judge. BEB on G₀W₀'s levels is off by 9.7%.", "The rates, and the cross sections away from the peak, aren't checked.", "On 23 measured first photoelectron bands of transition metals' compounds (mostly closed shells), G₀W₀ is off by a mean of 0.25 eV (2.6%) and at most 0.7 eV, which passes the limit of 5% that was set beforehand. Their deeper levels aren't checked.", "On 16 measured polarisabilities (of hydrides, halides, three metallocenes and OsO4), ωB97M-V is off by a mean of 0.31 Å³ (3.6%), which passes the limit of 6% that was set beforehand, as do its trends. It had no case like this one, so this counts as unchecked."], "vertical_ionisation_energy_eV": {"ωB97M-V": 8.26, "PBE0-D3(BJ)": 8.38, "r²SCAN-D4": 8.44, "B2GP-PLYP-D3(BJ)": 8.61}, "Hartree–Fock_orbitals_[binding_eV,kinetic_eV,electrons]": [[8.6, 44.1, 2, "moved to the ionisation energy"], [9.6, 47.4, 2], [11.6, 61.2, 4], [11.7, 42.1, 2], [13.9, 29.7, 2], [16.0, 33.7, 2], [16.0, 45.5, 2], [17.2, 48.6, 2], [17.5, 53.3, 8], [17.8, 46.1, 2], [18.0, 51.6, 6], [18.3, 50.1, 2], [18.5, 41.6, 2], [19.3, 51.4, 2], [21.9, 45.2, 2], [22.0, 57.7, 2], [22.2, 69.9, 4], [22.8, 63.5, 2], [27.9, 37.8, 2], [41.4, 77.7, 8], [60.8, 59.6, 6], [88.2, 37.2, 2], [308.7, 436.1, 12], [562.3, 794.4, 8]], "BEB_cross_section_Å²": {"10 eV": 0.338, "12 eV": 0.97, "15 eV": 2.38, "20 eV": 5.37, "30 eV": 11.6, "50 eV": 17.5, "70 eV": 19.4, "100 eV": 19.7, "200 eV": 16.6, "500 eV": 10.3, "1000 eV": 6.35}, "its_peak": {"eV": 89, "Å²": 19.8}, "BEB_rate_coefficient_for_Maxwellian_electrons_m³_per_s": {"kT = 2 eV": {"value": 5.2e-16, "with_the_methods'_highest_and_lowest_ionisation_energies": [4.6e-16, 5.2e-16]}, "kT = 3 eV": {"value": 3.6e-15, "with_the_methods'_highest_and_lowest_ionisation_energies": [3.3e-15, 3.6e-15]}, "kT = 5 eV": {"value": 2.2e-14, "with_the_methods'_highest_and_lowest_ionisation_energies": [2.1e-14, 2.2e-14]}, "kT = 10 eV": {"value": 1.2e-13, "with_the_methods'_highest_and_lowest_ionisation_energies": [1.2e-13, 1.2e-13]}}, "on_G₀W₀'s_levels": {"G₀W₀_levels_[binding_eV,kinetic_eV,electrons,make-up]": [[8.2, 46.7, 2, "40% C 2p, 36% Ru 4d"], [8.6, 52.5, 2, "48% Ru 4d, 30% C 2p"], [9.9, 61.3, 4, "74% Ru 4d"], [10.7, 40.5, 2, "70% C 2p, 22% Ru 4d"], [12.9, 30.3, 2, "49% C 2p, 44% H 1s"], [14.1, 49.5, 2, "36% C 2s, 33% C 2p"], [14.6, 34.8, 2, "64% C 2p, 22% H 1s"], [15.5, 54.2, 6, "45% O 2p, 25% C 2p"], [15.7, 49.8, 4, "52% O 2p, 34% C 2p"], [15.8, 55.4, 2, "70% O 2p, 28% C 2p"], [16.0, 46.7, 2, "44% O 2p, 41% C 2p"], [16.4, 52.6, 6, "61% O 2p, 31% C 2p"], [16.7, 41.7, 2, "44% C 2p, 38% O 2p"], [16.8, 57.4, 2, "39% O 2p"], [18.9, 68.1, 4, "48% O 2p, 22% C 2s"], [19.3, 70.4, 2, "55% O 2p, 21% O 2s"], [19.4, 34.9, 2, "36% C 2s, 34% H 1s"], [19.6, 60.6, 2, "32% O 2p, 29% C 2s"], [24.0, 38.7, 2, "62% C 2s, 21% H 1s"], [35.0, 78.8, 8, "57% O 2s"], [53.9, 60.0, 6, "98% Ru 4p", "DFT's"], [77.4, 37.5, 2, "93% Ru 4s", "DFT's"], [282.3, 435.4, 12, "99% C 1s", "DFT's"], [525.6, 793.7, 8, "100% O 1s", "DFT's"]], "BEB_cross_section_Å²": {"10 eV": 0.492, "12 eV": 1.57, "15 eV": 3.34, "20 eV": 7.72, "30 eV": 15.1, "50 eV": 21.5, "70 eV": 23.3, "100 eV": 23.3, "200 eV": 19.4, "500 eV": 11.8, "1000 eV": 7.28}, "its_peak": {"eV": 84, "Å²": 23.6}, "BEB_rate_coefficient_for_Maxwellian_electrons_m³_per_s": {"kT = 2 eV": 7.8e-16, "kT = 3 eV": 5.2e-15, "kT = 5 eV": 3e-14, "kT = 10 eV": 1.5e-13}, "agreement": "Its first level, at 8.24 eV, is within 1% of ωB97M-V's vertical ionisation energy without its spin–orbit shift. Its peak is 19% above that on Hartree–Fock's levels, and its rate at kT = 3 eV is 46% above theirs."}, "in_ωB97M-V": {"dipole_moment_D": 0.84, "mean_polarisability_Å³": 18.0}, "atoms_in_ωB97X-D3(BJ)_Å": "Ru 0.000 0.000 0.000; C -0.143 -0.151 -2.183; C 1.219 0.081 -1.821; H -0.728 0.658 -2.632; H -0.450 -1.144 -2.526; H 1.665 1.065 -1.996; H 1.943 -0.737 -1.890; C -1.793 -0.234 0.707; O -2.850 -0.372 1.116; C 0.324 -1.917 0.001; O 0.525 -3.036 -0.044; C -0.267 1.912 -0.225; O -0.412 3.026 -0.402; C 1.209 0.275 1.495; O 1.928 0.435 2.367", "run_times": ["ωB97X-D3(BJ) relaxations of a neutral species, with its vibrations, and its single points in four functionals and with spin–orbit coupling, and its ions at that structure, its Hartree–Fock orbitals and its dipole in small fields, in PySCF (15 atoms): 932 s on 16 vCPUs (AMD EPYC).", "ωB97X-D3(BJ) single points of a neutral and its cation, with the neutral's Hartree–Fock orbitals and G0W0 levels, in PySCF (15 atoms): 132 s on 16 vCPUs (AMD EPYC)."]}